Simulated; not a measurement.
{"step": "AlH3(N(CH3)3)* → AlH2(N(CH3)3)* + H*", "covered_by": "Cl*, 8 in the cell, or 6.9 a nm²", "face": "Al₃Sc(111)", "about": "Part of a network of reactions for the thermal atomic layer deposition of Al3Sc on itself. The slab was cut from the crystal at rev-vdW-DF2's lattice (a = 4.094 Å), and is 7.3 Å thick, with its lowest 50% of atoms held and Al and Sc outermost. In rev-vdW-DF2 it had the lowest surface energy of 9 endings of 5 low-index faces that aren't polar, each in its smallest cell, at chemical potentials midway between those of the film's equilibria with its two neighbouring solids. In rev-vdW-DF2's tests of this slab with Cl, CO and an adatom, a finer k-mesh than the energies' moved an energy of adsorption by up to 0.03 eV (2.3%), a wider cell (where the site was the same) by 0.04 eV (2.8%), and more held layers by 0.11 eV (7.6%), where the percentages are of those energies' mean size.", "method": "Plane-wave PAW DFT in our DFT code. rev-vdW-DF2 made the structures and vibrations, from starts that learned potentials proposed, and r²SCAN+rVV10, optB88-vdW and RPBE are single points on those structures. optB88-vdW is close kin to rev-vdW-DF2, so their agreement shows little. RPBE has no dispersion, so it binds large fragments too weakly, to the slab and to each other. A star marks what is adsorbed. Energies are electronic, with no zero-point energy unless they say so. PET-MAD ran with D3 dispersion. The slab is Al48Sc16, with its lowest 32 atoms held, in a cell of 1.16 nm² by 27.5 Å, with a dipole correction. Its k-mesh is 2×2 shifted for structures and 3×3 shifted for energies, which are extrapolated from a Gaussian smearing of 0.2 eV. Each energy had a search for lower electronic states. rev-vdW-DF2's also tested for a magnet, and the other methods have spin only where it found one. In a bond or a structure the slab's atoms are marked (s) and the layer's (l), and z is from the slab's highest atom under the layer alone. Atoms count as bonded within 1.22 times the sum of their covalent radii plus 0.1 Å, and hollows of different stacking aren't told apart. Wavenumbers are with the slab held still, so by the reduced mass the stretch of a bond to one of its atoms is too low, by up to about half where that atom is much the lighter. The layer is held still too, so the stretch of a heavy atom's bond to one of its light atoms can be several times too low. The layer's copies are spectators, and whatever the equation names is added to them. Every structure has that same count, which stay whole on the slab but are arranged anew, and its energy is taken against the layer alone, as its own search arranged it, which needn't be the lowest way. What is added can squeeze the spectators into the rest of a small cell, which can cost more than on a wide face at this coverage. Only a metal atom that is added, bare or in a complex, may bond to spectators, and not if one of its ligands is their like. Any other bond to one counts as another species, and so as another step. Whether such a layer would form, or last at a process's temperature, isn't tested here. Each reactant and product is at its lowest found, in a cell of its own with the whole layer. But AlH3(N(CH3)3)* was sought by landing the free molecule, so a lower form may lie behind a barrier. A path may pass through such a form, and the values still count from the given one.", "the_layer_alone_in_rev-vdW-DF2": {"copies_by_their_bonds": {"Cl to 1 Al and 1 Sc": 4, "Cl to 2 Al and 1 Sc": 4}}, "search": "The learned potential PET-MAD began 18 scans and 40 guesses with the bonds half made, tried tops in 96 further arrangements of the spectators, and refined the lowest. DFT tried 3 of its lowest paths, and a lower one may exist. Moves between sites, of the spectators too, are taken to be faster than the step.", "known_errors": ["Against 15 barriers of small molecules on Ru, Rh, Ir and NiAl, derived from measurements (three are those of functionals that match molecular beams, one of them RPBE), the mean absolute error was 0.41 eV (46% of the mean size) in rev-vdW-DF2, 0.50 (55%) in r²SCAN+rVV10, 0.35 (39%) in optB88-vdW and 0.16 (18%) in RPBE. On average rev-vdW-DF2 put the 7 from the gas 0.56 eV (77%) too low, the 5 splittings on the surface 0.29 eV (31%) too low and the 3 recombinations 0.28 eV (22%) too high. In rev-vdW-DF2, 29 differences between them of over 0.2 eV (0.87 on average) were 58% off, and 86% had the right sign. So rev-vdW-DF2 missed our pass mark (0.2 eV and 25%, with differences under 50% off and 85% right in sign). RPBE met it. Trends between faces are barely tested. No measured case had a halogen, a precursor or a large ligand, or was on Mo or a silicide.", "In all 26 whole reactions that were checked against tabulated enthalpies (of metal halides, carbonyls and RuO₄), all four methods put the way from the gaseous precursor to the film too far uphill, by a mean 1.6 to 1.9 eV a molecule (47% to 57% of the mean size). Their spread doesn't show this error, and how it's shared among the steps is unknown.", "That check is of clean faces. Among spectators only two values were checked, water's binding among O on Ru and CO's barrier to burning among O on Rh (with 0.44 of a layer, against the measured 0.5), and the mean absolute error was 0.18 eV (20% of the mean size) in rev-vdW-DF2, 0.33 (37%) in r²SCAN+rVV10, 0.18 (21%) in optB88-vdW and 0.27 (30%) in RPBE. These are too few for a pass.", "A lower arrangement may exist. A fragment that is no step's reactant has seldom had such a start.", "Of 161 random states and tops on covered faces, a search twice as long from another seed found one lower by over 0.1 eV for 29 (18%), by 1.12 eV at most, and only a higher one for 25. It found one for 1 of the 2 that had none.", "In 14 random cases with no spin in the narrower cells, VASP's r²SCAN+rVV10 gave the saddles' heights over their two ends within 0.008 eV of this program's on average (1.0% of their mean size), and 0.04 eV at worst."], "outcome": "The top is a saddle that was converged on DFT's forces, with a negative curvature along its mode. DFT relaxations from its two sides gave the structures before and after it. Those could stop at 0.05 eV/Å, so either may be a shelf and no true minimum.", "top_above_the_reactants_eV": {"covered": {"rev-vdW-DF2": 0.25, "r²SCAN+rVV10": 0.29, "optB88-vdW": 0.3, "RPBE": 0.29, "range": "0.05 eV, 18% of their mean size (0.05 eV without RPBE)"}}, "top_above_the_free_molecule_eV": {"covered": {"rev-vdW-DF2": -0.98, "r²SCAN+rVV10": -1.13, "optB88-vdW": -1.0, "RPBE": 0.36, "range": "1.49 eV, 172% of their mean size (0.15 eV without RPBE)", "signs": "differ, but only by RPBE's"}}, "entrance": "PET-MAD pressed the molecule through the layer onto the slab and lifted it off in several ways, and DFT relaxed only the highest point of the lowest one or two, with the height of its centre held and springs that keep its bonds from stretching far, which can raise it. A point whose layer then moved by over 0.8 Å is passed over, so the easiest way in may be lower. It lay 3.1 Å from the slab, and at -0.61 eV against the free molecule in rev-vdW-DF2. So no clear barrier over the gas was seen, but the potential may hide one further in. The layer moved by up to 0.7 Å in that relaxation, so a point further in may lie higher.", "rates": {"about": "By transition-state theory, at kT/h over the highest in free energy of the top and the two sides, with no tunnelling, diffusion or count of equivalent paths. Where two fragments meet, a constant is per site, and is to be multiplied by both coverages. The adsorbate's atoms vibrate harmonically on a rigid slab, with imaginary modes and those under 50 cm⁻¹ raised to that, which understates the entropy of what is loosely bound. They leave out the layer's own vibrations and the entropy of its arrangements. The products apart have no energy here, so no rise to them is counted.", "°C": [200, 300, 400], "forward": {"rev-vdW-DF2_zero_point_change_to_the_top_eV": -0.05, "rev-vdW-DF2_prefactor_over_the_top_at_300_°C_per_s": "9.0e+12", "log10_rate_constant_per_s": {"rev-vdW-DF2": [10.7, 11.1, 11.5], "r²SCAN+rVV10": [10.3, 10.8, 11.2], "optB88-vdW": [10.2, 10.7, 11.1], "RPBE": [10.4, 10.9, 11.2], "range": [0.5, 0.4, 0.4], "range_without_RPBE": [0.5, 0.4, 0.4]}}, "from_the_gas": {"about": "Of an ideal gas that is trapped at every collision, and then either leaves or takes this step, on 15 sites a nm². It assumes a free way to where the path begins, which may be a ready hole in the layer, so the real chance may be orders of magnitude lower.", "collisions_per_site_and_s_at_10_Pa": [8600.0, 7800.0, 7200.0], "log10_chance_per_collision_if_the_way_in_is_free": {"rev-vdW-DF2": [0.0, 0.0, 0.0], "r²SCAN+rVV10": [0.0, 0.0, 0.0], "optB88-vdW": [0.0, 0.0, 0.0], "RPBE": [-8.9, -8.0, -7.4], "range": [8.9, 8.0, 7.4], "range_without_RPBE": [0.0, 0.0, 0.0]}}}, "in_rev-vdW-DF2": {"apart": {"AlH3(N(CH3)3)*": "Al to 2 Al and 1 Sc; H to 1 Al; H to 1 Sc"}, "along_the_path": {"before": {"eV_against_the_top_on_the_structures_mesh": -0.11, "parting_Al1–H17_Å": 1.78, "bonded": "Al to 1 Al and 1 Sc; H to 1 Sc (×2)"}, "top": {"eV_against_the_top_on_the_structures_mesh": 0.0, "parting_Al1–H17_Å": 2.8, "bonded": "Al to 1 Al and 1 Sc; H to 1 Sc; H to 1 Al and 1 Sc"}, "after": {"eV_against_the_top_on_the_structures_mesh": -0.04, "parting_Al1–H17_Å": 3.23, "bonded": "Al to 1 Al and 1 Sc; H to 1 Sc; H to 2 Al and 1 Sc"}}, "at_the_top": {"bonds_to_the_slab_Å": {"Al1–Al(s)": [2.62], "Al1–Sc(s)": [2.93], "H16–Sc(s)": [2.04], "H17–Al(s)": [1.75], "H17–Sc(s)": [1.97]}, "own_bonds_Å": {"Al1–N6": 2.07, "C2–N6": 1.49, "N6–C7": 1.49, "N6–C11": 1.49, "Al1–H15": 1.6, "Al1–H16": 1.67}, "bader_charge_e": "not given, as its basins were doubtful", "work_function_eV": {"the_layer_alone": 4.94, "with_it": 3.59}, "wavenumbers_cm-1": "105i 41 45 101 115 129 148 232 236 247 293 295 329 410 412 453 489 505 692 799 970 978 1012 1033 1081 1088 1138 1216 1223 1226 1283 1388 1393 1426 1429 1437 1438 1453 1457 1467 1541 1811 2927 2929 2934 3011 3016 3035 3046 3048 3078", "to_the_nearest_spectators_Å": ["H4–Cl(l) 2.48", "H3–Cl(l) 2.52", "H15–Cl(l) 3.19"], "structure_Å": "Al1 0.00 0.00 2.30; C2 -1.52 1.92 4.16; H3 -2.45 1.59 3.67; H4 -1.12 2.79 3.63; H5 -1.73 2.20 5.20; N6 -0.52 0.81 4.13; C7 -1.10 -0.35 4.87; H8 -1.34 -0.05 5.90; H9 -2.02 -0.68 4.36; H10 -0.38 -1.17 4.88; C11 0.72 1.26 4.81; H12 1.46 0.45 4.78; H13 1.13 2.13 4.28; H14 0.51 1.52 5.85; H15 0.93 -1.14 2.92; H16 -1.47 -0.61 1.77; H17 -1.52 2.08 1.19; Sc(s) -1.87 0.48 0.09; Al(s) 0.99 0.44 -0.09; Al(s) -0.50 3.00 0.11; Cl(l) 0.34 4.08 2.10; Cl(l) -3.89 0.50 1.92; Cl(l) 2.63 -3.58 1.76"}}, "notes": ["On the clean face's lowest proposed path DFT found no saddle, as it only falls towards the products, so there is no top to compare."], "doubts": ["Some of these results are doubtful; see the notes after them."], "notes_on_the_results": {"doubts": ["In rev-vdW-DF2 1 of 6 starts of AlH3(N(CH3)3)* didn't stay as they were. The lowest of those bonded to a spectator, or changed or pushed off one, 0.26 eV below the given state, which may be short-lived.", "On PET-MAD 11 of 56 starts of AlH3(N(CH3)3)* broke up, so it may split where it reaches the slab, as most of those starts put it in a ready hole in the layer. Its state is only the lowest that stayed whole.", "In rev-vdW-DF2 2 of 5 starts of AlH3(N(CH3)3)* on the clean face didn't stay as they were. The lowest of those became AlH2(N(CH3)3)* + H*, 0.21 eV below the given state, which may be short-lived.", "On PET-MAD 14 of 112 starts of AlH3(N(CH3)3)* on the clean face broke up, so it may split as it lands. Its state is only the lowest that stayed whole."]}, "run_times": ["a search for a fragment's layers with the learned potential PET-MAD (80 atoms): 886 s on 16 vCPUs (AMD EPYC).", "anneals by molecular dynamics, and relaxations with a learned potential, and not DFT (72 atoms): 83 s on one shared H100.", "relaxations with a learned potential, and not DFT (72 atoms): 1 s on one shared H100.", "rev-vdW-DF2 relaxation of a slab in our DFT code, 5 runs (72 atoms): 39 to 74 s each on 16 vCPUs (AMD EPYC).", "rev-vdW-DF2 single point on a slab in our DFT code, with a search for lower electronic states, 4 runs (72 to 89 atoms): 20 to 329 s each on 16 vCPUs (AMD EPYC).", "a search for a fragment's poses with the learned potential PET-MAD (81 atoms): 1,122 s on 16 vCPUs (AMD EPYC).", "a search for a step's saddles with the learned potential PET-MAD, 2 runs (81 to 89 atoms): 568 to 1,464 s each on 16 vCPUs (AMD EPYC).", "a search for a fragment's poses among spectators with the learned potential PET-MAD (89 atoms): 835 s on 16 vCPUs (Intel Xeon).", "rev-vdW-DF2 search for a saddle and its ends in our DFT code, with the learned potential PET-MAD choosing the steps (89 atoms): 639 s on 16 vCPUs (AMD EPYC).", "r²SCAN+rVV10 single point on a slab in our DFT code, with a search for lower electronic states, 2 runs (72 to 89 atoms): 118 to 256 s each on 16 vCPUs (Intel Xeon).", "optB88-vdW single point on a slab in our DFT code, with a search for lower electronic states, 2 runs (72 to 89 atoms): 49 to 246 s each on 16 vCPUs (Intel Xeon).", "RPBE single point on a slab in our DFT code, with a search for lower electronic states, 2 runs (72 to 89 atoms): 25 to 53 s each on 16 vCPUs (AMD EPYC, Intel Xeon).", "rev-vdW-DF2 force constants of an adsorbate by finite differences in our DFT code, 3 runs (89 atoms): 376 to 876 s each on 16 vCPUs (AMD EPYC, Intel Xeon)."]}